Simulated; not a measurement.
{"formula": "Sc8C3NS3", "space_group": "R-3m", "property": "optical response and colour of a metal", "method": {"name": "r²SCAN", "program": "dft", "known_error": "In our tests on 21 metals, its reflectance near 633 nm missed the measured one by 4 percentage points in the median, but by 19 to 28 in copper, TiN and AuAl₂, and in an earlier test by 38 in VN."}, "notes": ["The spectrum is that of independent particles, without local fields or spin–orbit coupling. The free electrons' damping isn't calculated, but taken as 0.1 eV. The transitions between bands are smeared by 0.1 eV, and their lifetimes, which would smooth peaks and dips, are left out.", "A reflectance is a flat surface's at normal incidence, and the colour is that of its mirror reflection in daylight. They and ε are means over polarisations. The film is free-standing and has that mean ε, and the sunlight is AM1.5G. The sphere is far smaller than the wavelength, and a value for a range is a mean over photon energy. The dip is the lowest clear local minimum from 390 to 750 nm, and its place is only rough.", "The lowest plasmon is taken as the first energy at which ε₁ rises through zero with an ε₂ under 2, or under 5 if that zero is sharp. The strongest peak of energy loss can lie far higher. Over 8 eV ε₁ often grazes zero, so the plasmon can be many eV wide, and another zero could have counted. Its energy hasn't been tested against measurement."], "values": {"unscreened_plasma_energy_of_free_electrons_eV": 2.58, "least_unscreened_plasma_energy_over_polarisations_eV": 2.26, "polarisation_of_plasmon_and_onset": "across c", "lowest_plasmon_eV": 13.16, "interband_onset_eV": null, "reflectance_percent": {"450 nm": 33, "550 nm": 34, "633 nm": 31, "650 nm": 31}, "permittivity_at_633_nm": {"ε1": 8.4, "ε2": 6.7}, "dip_in_reflectance": {"wavelength_nm": 400, "reflectance_percent": 28}, "interband_ε2": {"0.5 eV": 25, "0.75 eV": 9.8, "1 eV": 5.2, "1.25 eV": 3.1, "1.5 eV": 3.7, "2 eV": 6.5, "3 eV": 6.7, "5 eV": 7.5}, "colour_CIELAB": {"L*": 65, "a*": -4, "b*": 1, "C*": 4}, "sunlight_absorbed_by_an_opaque_piece_percent": 66, "daylight_through_a_10_nm_film_percent": 44, "width_of_hyperbolic_range_eV": 0.0, "absorption_of_a_small_sphere_in_water_um2_per_um3": {"400 to 700 nm": 12, "700 to 1350 nm": 7.6}, "mean_interband_ε2_from_800_to_2500_nm": 8.2}, "structure": {"cell": {"a": 6.803, "c": 17.54}, "sites": [["Sc", "6c", 0, 0, 0.2362], ["Sc", "18h", 0.166, 0.834, 0.0975], ["C", "9d", 0.5, 0, 0.5], ["N", "3b", 0, 0, 0.5], ["S", "9e", 0.5, 0, 0]], "relaxed_in": "r²SCAN", "starting_structure": "a calculated one from the Alexandria database"}, "ground_state": {"method": "r²SCAN", "program": "dft", "energy_above_hull_meV_per_atom": 16, "magnetic_order": "none"}, "notes_on_the_results": {"notes": ["The free electrons' plasma energy is 2.58 eV (2.7 across c and 2.3 along c). The plasmon is given for light polarised across c, where the crystal conducts best. That polarisation's ε₁ first rises through zero at 1.04 eV, but with an ε₂ of 6.6 that is too damped to count as a plasmon. The lowest zero that is sharp, or has little loss, is the plasmon at 13.16 eV.", "Up to 8 eV, the mean ε₂ of the transitions between bands has local peaks of 24 at 0.5 eV, 9.3 at 2.4 eV and 8.6 at 3.6 eV. For light polarised across c, the ε₂ of the transitions between bands is already over 1 at 0.3 eV, the lowest energy that is looked at, so no onset is given. A clear window, in which it stays under 1 just above the plasmon, is looked for only where the plasmon lies under 5 eV.", "At 633 nm, depending on the polarisation, it reflects 30% across c and 33% along c, a contrast of 3 points.", "Between 0.5 and 5 eV, a small sphere of it in water absorbs with its most prominent peak at 0.92 eV, where its cross-section for each volume is 14 μm² per μm³ and ε is −3.7 + 5.7i for the polarisation that absorbs most. By 5 eV that cross-section has risen further, to 41. The sphere's plasmon needs ε₁ near −3.5 and a small ε₂.", "From 6.59 eV to 6.78 eV, ε₁ is negative for one polarisation and positive for another, and that is the widest of several such stretches. But to count as hyperbolic it has to be larger in size than ε₂ in both, and no such range is 0.05 eV wide. Within that stretch it comes nearest at 6.68 eV, where ε is −0.17 + 6.6i across c and 1.3 + 6.5i along c."]}, "run_times": {"this_property": ["r²SCAN single point with independent-particle optics (15 atoms, 320 k-points, 175 bands, k·p interpolation between the k-points): 1.8 min on 4 vCPUs (AMD EPYC)."]}}